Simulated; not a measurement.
{"formula": "MgZrRuRh", "space_group": "F-43m", "property": "relaxed structure and formation energy", "method": {"name": "r²SCAN", "program": "dft", "known_error": "On alloys and other crystals with few anions or none in our tests, it missed measured formation enthalpies by 0.05 eV per atom and volumes by 1.5% on average. Its competing phases and elements may have used any of our builds. Put on one zero, their energies agreed within 0.13 meV per atom in nine of ten, but about one magnetic run in fifty ended in another state."}, "notes": ["A learned potential took the relaxation's first steps, and DFT finished it. No distortion of lower symmetry was looked for, except any that an order of spins or orbitals brings, so the crystal may be unstable against one.", "The hull is built from a list of measured and predicted phases of these elements, in the same method. Most of those were relaxed by a learned potential and then loosely by DFT, which in a few left the potential's cell as it was.", "In our tests the cohesive energies of 22 transition metals missed by 0.4 eV per atom on average, and a compound carries its elements' errors in proportion.", "The states at the Fermi level are averaged over about 0.1 eV.", "Our list of phases has no other structure of this formula, so none was compared."], "structure": {"cell": {"a": 6.357}, "sites": [["Mg", "4a", 0, 0, 0], ["Zr", "4b", 0.5, 0.5, 0.5], ["Ru", "4c", 0.25, 0.25, 0.25], ["Rh", "4d", 0.75, 0.75, 0.75]], "relaxed_in": "r²SCAN", "before_relaxation": {"source": "a calculated one from the Alexandria database", "space_group": "F-43m", "cell": {"a": 6.405}, "sites": [["Mg", "4a", 0, 0, 0], ["Zr", "4b", 0.5, 0.5, 0.5], ["Ru", "4c", 0.25, 0.25, 0.25], ["Rh", "4d", 0.75, 0.75, 0.75]]}}, "values": {"formation_energy_eV_per_atom": -0.6, "energy_above_hull_meV_per_atom": 50, "cohesive_energy_eV_per_atom": 5.38, "band_gap_eV": 0.0, "states_at_fermi_level_per_eV_per_atom": 0.59, "unenhanced_sommerfeld_coefficient_mJ_per_K2_per_mol_of_atoms": 1.39, "density_g_per_cm3": 8.26, "volume_Å3_per_atom": 16.05, "magnetic_order": "none", "dimensions_of_bonding": 3, "is_polar": false, "nearest_neighbours_Å": {"Mg–Rh": 2.75, "Mg–Ru": 2.75, "Zr–Ru": 2.75}, "neighbours": {"Mg": "4 Ru at 2.75 Å, 4 Rh at 2.75 Å and 6 Zr at 3.18 Å", "Zr": "4 Ru at 2.75 Å, 4 Rh at 2.75 Å and 6 Mg at 3.18 Å", "Ru": "4 Mg at 2.75 Å, 4 Zr at 2.75 Å and 6 Rh at 3.18 Å", "Rh": "4 Mg at 2.75 Å, 4 Zr at 2.75 Å and 6 Ru at 3.18 Å"}, "lowest_mixture_of_other_formulas": [{"formula": "Mg2ZrRh3", "space_group": "P-3m1", "share_of_atoms": 0.5, "formation_energy_eV_per_atom": -0.762, "structure_is_by_analogy": true}, {"formula": "MgZr5Ru6", "space_group": "Immm", "share_of_atoms": 0.4, "formation_energy_eV_per_atom": -0.643, "structure_is_from": "Alexandria"}, {"formula": "Mg3Ru2", "space_group": "P4_132", "share_of_atoms": 0.083, "formation_energy_eV_per_atom": -0.138, "structure_is_from": "the Materials Project"}, {"formula": "Ru", "share_of_atoms": 0.017}], "energy_above_that_mixture_meV_per_atom": 50}, "notes_on_the_results": {"notes": ["The formation energy is relative to hcp Mg, ω-Zr (lower in r²SCAN than its usual form), hcp Ru and fcc Rh.", "No lower state came from starting with parallel or opposed spins."]}, "run_times": {"relaxation_and_ground_state": ["The learned potential PET-MAD, first guess at the structure, which DFT may not use (4 atoms): 16 s on 4 vCPUs (AMD EPYC).", "r²SCAN single point, 7 runs: from 9 s (4 atoms, 5×5×5 k-mesh, spin-polarised) to 31 s (8 atoms, 256 k-points, spin-polarised, light settings) on 4 vCPUs (Intel Xeon), summing to 1.8 min.", "r²SCAN relaxation, 2 runs (4 atoms): 13 s (9×9×9 k-mesh, 4 steps) and 26 s (15×15×15 k-mesh, 2 steps) on 4 vCPUs (Intel Xeon).", "r²SCAN single point with band energies (4 atoms, 9×9×9 k-mesh, bands at 132 k-points): 18 s on 4 vCPUs (Intel Xeon).", "Together these used 12 vCPU-minutes."]}}